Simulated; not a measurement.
{"formula": "MnFeIrGe", "space_group": "Pmn2_1", "property": "Bader charges", "method": {"name": "r²SCAN, with Bader's analysis of the density", "program": "our DFT code", "known_error": "In our tests on over 100 crystals, our DFT code's and VASP's mean charges of an element differed by 0.01 e in the median, and by about 0.3 e at most, in perchlorates, where our DFT code's match a calculation with all the electrons."}, "notes": ["A Bader charge is not an oxidation state: in a salt it's usually smaller, and in an alloy it also counts how the atoms share the space.", "Our own script averages the atoms' charges, and gives any maximum of the density on a bond between two like atoms of a non-metal or metalloid to those atoms.", "Electrons between the atoms, as in an electride, count as an atom's unless the density has a maximum there.", "The values leave out spin–orbit coupling.", "The remaining notes are on the crystal's structure and ground state.", "r²SCAN puts the magnetic metals Cr, Fe and Co too low in energy beside many of their compounds, so one that has been made can seem unstable, most of all where that element is among its competing phases.", "r²SCAN can give a metal moments that are too large, or that the real one lacks, and can choose the wrong order."], "values": {"mean_charges_e": {"Mn": 0.75, "Fe": 0.27, "Ir": -1.21, "Ge": 0.19}, "mean_basin_volumes_Å3": {"Mn": 10.0, "Fe": 11.2, "Ir": 18.9, "Ge": 13.0}}, "structure": {"cell": {"a": 4.093, "b": 4.14, "c": 6.26}, "sites": [["Mn", "2a", 0, 0.2349, 0], ["Fe", "2a", 0, 0.7364, 0.2471], ["Ir", "2a", 0, 0.7392, 0.7504], ["Ge", "2a", 0, 0.2498, 0.5005]], "relaxed_in": "r²SCAN", "starting_structure": "a calculated one from the Open Quantum Materials Database"}, "ground_state": {"method": "r²SCAN", "program": "our DFT code", "energy_above_hull_meV_per_atom": 128, "magnetic_order": "antiferromagnetic"}, "notes_on_the_results": {"notes": ["The remaining notes are on the crystal's structure and ground state.", "The crystal's relaxation began in space group F-43m with 4 atoms in the primitive cell, and didn't keep that symmetry."]}, "run_times": {"this_property": ["Our DFT code, r²SCAN single point with Bader charges (16 atoms, 1,024 k-points, spin-polarised): 2.3 min on 16 vCPUs (AMD EPYC)."]}}